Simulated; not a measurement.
{"formula": "In2TiO5", "space_group": "Cmcm", "property": "orbital make-up of the electronic states", "method": {"name": "r²SCAN, with Löwdin's projections of the states", "program": "our DFT code", "known_error": "In our tests on 61 crystals, our DFT code and VASP agreed within 0.05 eV on a centre and 1 point on a share nine times in ten, but another choice of orbitals often changes a share by 10 to 60% of itself, and typically moves a centre by 0.1 eV, or by 0.3 for an early metal's d and 0.7 for a metal's p."}, "notes": ["Our DFT code projects the states on free atoms' orbitals, made orthogonal by Löwdin's method, and our own script averages over energy, so counts and shares are approximate.", "A shell's centre is the mean energy of the middle 80% of its filled states, over all its element's atoms, and its marks are the means around their 10% and 90% points. Its count includes its share of the bonds, so a formally empty shell has one too.", "What a shell has below the lowest energy that is counted, as in the 2s bands of N, O and F, is left out, so its count can be short.", "Energies are from the valence-band top, and states are counted down to −12 eV, or −17 for In 5s. A shell may have gaps between its marks, so its centre is a mean and needn't be a level. Weight in a distant band can pull a mark far out, and the centre too.", "The shares of the highest filled and the lowest empty state are means over any states that are degenerate with them. Those within 0.3 eV can differ, since a flatter band nearby can outweigh that state.", "The rest of the states lies in shells that aren't named, such as most elements' outer s, or in no orbital, as between the atoms. Most metals' empty p shells aren't projected on, so their neighbours' counts and shares take in part of that weight.", "These states are calculated without spin–orbit coupling, which would split In 5p.", "The remaining notes are on the crystal's structure and ground state.", "In a wide-gap oxide of Ti, V, Nb, Ta, Mo or W, the gap in r²SCAN is typically 0 to 15% below the measured edge of absorption, by our tests."], "caution": "The crystal's structure or ground state is in some doubt; see the notes after the results.", "structure": {"cell": {"a": 3.903, "b": 10.607, "c": 10.314}, "sites": [["In", "8f", 0, 0.1411, 0.0684], ["Ti", "4c", 0, 0.829, 0.25], ["O", "4c", 0, 0.2719, 0.25], ["O", "8f", 0, 0.05, 0.6221], ["O", "8f", 0, 0.2974, 0.5892]], "relaxed_in": "r²SCAN", "starting_structure": "a calculated one from the Open Quantum Materials Database"}, "values": {"filled_shells": {"In 5s": {"electrons_per_atom": 0.5, "centre_eV": -4.74, "lower_mark_eV": -5.6, "upper_mark_eV": -2.4}, "In 5p": {"electrons_per_atom": 0.7, "centre_eV": -3.03, "lower_mark_eV": -4.4, "upper_mark_eV": -1.3}, "Ti 3d": {"electrons_per_atom": 1.9, "centre_eV": -2.83, "lower_mark_eV": -4.6, "upper_mark_eV": -1.2}, "O 2p": {"electrons_per_atom": 4.9, "centre_eV": -2.08, "lower_mark_eV": -4.4, "upper_mark_eV": -0.5}}, "shares_within_0.3_eV_of_the_valence_band_top_percent": {"O 2p": 95, "Ti 3d": 1, "the rest": 4}, "shares_within_0.3_eV_of_the_conduction_band_bottom_percent": {"Ti 3d": 64, "In 5s": 18, "O 2p": 7, "In 5p": 3, "the rest": 8}, "shares_of_the_highest_filled_state_percent": {"O 2p": 96, "the rest": 4}, "shares_of_the_lowest_empty_state_percent": {"Ti 3d": 50, "In 5s": 28, "O 2p": 5, "In 5p": 2, "the rest": 16}}, "ground_state": {"method": "r²SCAN", "program": "our DFT code", "energy_above_hull_meV_per_atom": 66, "magnetic_order": "none"}, "notes_on_the_results": {"notes": ["The remaining notes are on the crystal's structure and ground state.", "Another structure of this formula, one from the Materials Project in space group Pnma, lies 65 meV per atom below the crystal."]}, "run_times": {"this_property": ["Our DFT code, r²SCAN single point with density of states (16 atoms, 147 k-points, 1,350-point k-mesh for the density of states): 29 s on 16 vCPUs (AMD EPYC)."]}}